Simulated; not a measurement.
{"formula": "CoMnCr2O6", "space_group": "R3", "property": "Bader charges", "method": {"name": "r²SCAN+U (U = 2.3 eV on Co, 1.7 eV on Mn and 1 eV on Cr), with Bader's analysis of the density", "program": "our DFT code", "known_error": "In our tests on over 100 crystals, our DFT code's and VASP's mean charges of an element differed by 0.01 e in the median, and by about 0.3 e at most, in perchlorates, where our DFT code's match a calculation with all the electrons."}, "notes": ["A Bader charge is not an oxidation state: in a salt it's usually smaller, and in an alloy it also counts how the atoms share the space.", "Our own script averages the atoms' charges, and gives any maximum of the density on a bond between two like atoms of a non-metal or metalloid to those atoms.", "The remaining notes are on the crystal's structure and ground state.", "In our tests on oxides, the gap in r²SCAN with a U missed measured ones by 0.5 eV on average, and was about as often too wide as too narrow.", "r²SCAN+U can choose the wrong magnetic order, or give one to a crystal that really has none."], "structure": {"cell": {"a": 4.991, "c": 13.526}, "sites": [["Co", "3a", 0, 0, 0], ["Mn", "3a", 0, 0, 0.486], ["Cr", "3a", 0, 0, 0.2886], ["Cr", "3a", 0, 0, 0.7948], ["O", "9b", 0.0157, 0.3003, 0.3919], ["O", "9b", 0.021, 0.6742, 0.5528]], "relaxed_in": "r²SCAN+U (U = 2.3 eV on Co, 1.7 eV on Mn and 1 eV on Cr)", "starting_structure": "a calculated one from the Alexandria database"}, "values": {"mean_charges_e": {"Co": 1.42, "Mn": 1.97, "Cr": 1.89, "O": -1.19}, "mean_basin_volumes_Å3": {"Co": 8.9, "Mn": 6.9, "Cr": 7.7, "O": 11.0}}, "ground_state": {"method": "r²SCAN+U", "program": "our DFT code", "energy_above_hull_meV_per_atom": 27, "magnetic_order": "ferrimagnetic"}, "run_times": {"this_property": ["Our DFT code, r²SCAN+U single point with Bader charges (10 atoms, 432 k-points, spin-polarised): 91 s on 4 vCPUs (AMD EPYC)."]}}